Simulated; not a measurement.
{"formula": "La3Bi2S", "space_group": "P-3m1", "property": "plasma frequency and Fermi velocity", "method": {"name": "r²SCAN+rVV10", "program": "The DFT code and BoltzTraP2 26.3.1", "known_error": "In our tests on 28 metals, its plasma frequencies missed the measured ones by 13% in the median and were mostly too high, most of all in the magnets Fe and FeSn, at 1.7 and 2.6 times the measured."}, "notes": ["BoltzTraP2 interpolated the bands from 119 irreducible k-points. The sums over the Fermi surface are at 300 K, without spin–orbit coupling. The plasma frequency is Drude's, unscreened. All electrons are taken to have one mean free path λ, which isn't calculated. Correlations that make electrons heavier are left out."], "structure": {"cell": {"a": 4.51, "c": 11.025}, "sites": [["La", "1a", 0, 0, 0], ["La", "2d", "1/3", "2/3", 0.3565], ["Bi", "2d", "1/3", "2/3", 0.8209], ["S", "1b", 0, 0, 0.5]], "relaxed_in": "r²SCAN+rVV10", "starting_structure": "a calculated one from the Open Quantum Materials Database"}, "values": {"plasma_frequency_eV": 2.7, "rms_fermi_velocity_1e5_m_per_s": 4.88, "resistivity_times_mean_free_path_1e-16_ohm_m2": 33.9, "lowest_plasma_frequency_eV": 2.08, "highest_plasma_frequency_eV": 2.96, "resistivity_times_mean_free_path_along_best_axis_1e-16_ohm_m2": 28.6, "resistivity_times_mean_free_path_along_worst_axis_1e-16_ohm_m2": 53.7}, "ground_state": {"method": "r²SCAN+rVV10", "program": "dft", "energy_above_hull_meV_per_atom": 55, "magnetic_order": "none"}, "notes_on_the_results": {"notes": ["The plasma frequency is 2.96 eV in the ab plane and 2.08 along c, with a root mean square of 2.70. On their own k-mesh, these sums have 0.38 states per eV and atom at the Fermi level.", "The resistivity times λ is 28.6 × 10⁻¹⁶ Ω m² in the ab plane and 53.7 along c, with a harmonic mean of 33.9."]}, "run_times": {"this_property": ["r²SCAN+rVV10 single point with band energies (6 atoms, 243 k-points, bands at 58 k-points): 13 s on 4 vCPUs (AMD EPYC).", "r²SCAN+rVV10 single point with band energies, 2 runs (6 atoms, 243 k-points): 9 s (bands at 119 k-points) and 12 s (bands at 320 k-points) on 16 vCPUs (AMD EPYC).", "BoltzTraP2, band interpolation and Boltzmann transport, 2 runs (6 atoms, 2 bands): 3 s (58 irreducible k-points) and 3 s (119 irreducible k-points) on 4 vCPUs (AMD EPYC).", "Together these used 6.9 vCPU-minutes."]}}